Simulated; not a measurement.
{"formula": "SrPb2O2Se", "space_group": "P2_1/m", "property": "band gap", "method": {"name": "HSE06, without phonons or spin–orbit coupling, but for the values that name the coupling", "program": "dft", "known_error": "In our tests on 56 compounds of Tl, Pb or Bi, HSE06 without spin–orbit coupling missed the measured gap by 0.5 eV on average, and was usually too wide."}, "notes": ["HSE06's band edges were sought on its k-mesh, at points where the ground state's bands lie at or near their edges, and where its own levels pointed to a narrower gap. So a place that symmetry doesn't fix is usually taken from those bands, and is only rough.", "The change that spin–orbit coupling makes to the gap is from HSE06 made self-consistent with it.", "In our tests on 16 gaps under 4 eV, HSE06 with the coupling was 0.2 eV narrower than measured on average, and it can be 1 eV narrower in an ionic crystal.", "Coordinates of k are in the reciprocal axes of the conventional cell."], "structure": {"cell": {"a": 7.047, "b": 6.002, "c": 7.067, "beta": 109.11}, "sites": [["Sr", "2e", 0.1679, 0.25, 0.4565], ["Pb", "2e", 0.0772, 0.25, 0.9215], ["Pb", "2e", 0.6306, 0.25, 0.1487], ["O", "4f", 0.1304, 0.5039, 0.7206], ["Se", "2e", 0.6571, 0.25, 0.7298]], "relaxed_in": "r²SCAN", "starting_structure": "a calculated one from the Alexandria database"}, "values": {"band_gap_eV": 2.61, "gap_type": "indirect", "valence_top_at": "zone-boundary point k = (0.5, 0, −0.5)", "conduction_bottom_at": "near k = (0.17, 0.22, −0.43)", "least_direct_gap_eV": 2.78, "least_direct_gap_at": "near k = (0.5, 0.18, −0.5)", "band_gap_with_spin_orbit_eV": 2.41, "least_direct_gap_with_spin_orbit_eV": 2.51}, "ground_state": {"method": "r²SCAN", "program": "dft", "energy_above_hull_meV_per_atom": 0, "band_gap_eV": 2.31, "band_gap_with_spin_orbit_eV": 2.09, "magnetic_order": "none"}, "run_times": {"this_property": ["HSE06 single point with band energies, 2 runs (12 atoms): 21 s (36 k-points, bands at 9 k-points) and 22 s (18 k-points, bands at 5 k-points) on 16 vCPUs (Intel Xeon).", "HSE06+SOC single point with band energies (12 atoms, 18 k-points, bands at 5 k-points): 1.7 min on 16 vCPUs (Intel Xeon).", "Together these used 39 vCPU-minutes."]}}